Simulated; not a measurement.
{"formula": "InAs", "space_group": "F-43m", "property": "the elastic constants, and the bulk, shear and Young's moduli", "method": {"name": "small strains, starting from the crystal as relaxed in LAK", "program": "VASP 6.6.1", "run_in": "LAK", "as_run": ["VASP strained the relaxed crystal, in LAK."], "in_general": "The cell is strained slightly along each independent direction, its atoms are relaxed, and the elastic constants are read from the stresses, in the ground state's own method and magnetic order. The moduli are Hill's means for a dense polycrystal at 0 K. They say how a perfect crystal gives at first, and nothing of when it yields or breaks. Our DFT code, VASP or ABINIT gives the forces and stresses, and our own scripts fit the constants to them. Outside our DFT code they also relax the atoms, and they correct VASP's stress for its cutoff."}, "notes": ["VASP strained the relaxed crystal, in LAK."], "values": {"bulk_modulus_in_GPa": 52, "shear_modulus_in_GPa": 29, "Young's_modulus_in_GPa": 73}, "structure": {"cell": {"a": 6.217}, "sites": [["In", "4a", 0, 0, 0], ["As", "4c", 0.25, 0.25, 0.25]], "relaxed_in": "LAK", "starting_structure": "a measured one from the Crystallography Open Database"}, "notes_on_the_results": {"notes": ["Elastic constants in GPa (atoms relaxed under strains of about 1%): C₁₁ = 78.6, C₁₂ = 38.8, C₄₄ = 37.4.", "A polycrystal, by Hill's mean: bulk modulus 52.1 GPa, shear modulus 29.0 GPa, Young's modulus 73.4 GPa, Poisson's ratio 0.26."]}, "run_times": {"this_calculation": ["The learned potential PET-OMat, finite-difference Hessian to precondition DFT's relaxation, 2 runs (2 atoms): 7 to 8 s each on 4 vCPUs (AMD EPYC).", "VASP, LAK relaxation in a fixed cell for the elastic constants, 2 runs (2 atoms, 19×19×19 k-mesh): 9.5 min (2 steps) and 12 min (3 steps) on 16 vCPUs (Intel Xeon).", "Together these used 5.9 vCPU-hours."]}}